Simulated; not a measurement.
{"formula": "MnSe", "space_group": "P6_3/mmc", "property": "infrared spectrum", "method": {"name": "r²SCAN, from the harmonic vibrations at Γ and the Born charges, with those charges from Berry phases, and with the electronic permittivity in HSE06", "program": "dft", "known_error": "In our tests of r²SCAN on 200 measured infrared and Raman lines of 41 crystals, half of the frequencies were within 1.6% and nine in ten within 7%, soft ones worst, but no intensity was compared with a measurement; none of those tests was on a magnet."}, "notes": ["In our tests HSE06's electronic permittivity was 5% below the measured one in MnO, and 7 to 25% below PBEsol+U's in four oxides.", "Only a few kinds of bond are examined in naming a mode's motion, so it may also stretch others.", "The lines are at their harmonic, transverse frequencies. Stability away from Γ wasn't calculated. Intensities are areas, averaged over directions and for a mole of the formula as it's written. A relative one has the largest as 100, and is null where symmetry forbids the line. Brackets give the direction of the field that is absorbed. Only the main shares of the kinetic energy are given.", "The remaining notes are on the crystal's structure and ground state.", "A real form can lie above another if it is made at high pressure or temperature. DFT can also misrank two forms, as r²SCAN puts rutile above anatase, and hcp Co above bcc.", "The competing phase MnSe in space group F-43m has its ions in tetrahedra, and isn't the usual form, which is rock salt.", "r²SCAN can choose the wrong magnetic order, or give one to a crystal that really has none."], "caution": "The crystal's structure or ground state is in some doubt; see the notes after the results.", "structure": {"cell": {"a": 3.812, "c": 6.272}, "sites": [["Mn", "2a", 0, 0, 0], ["Se", "2c", "1/3", "2/3", 0.25]], "relaxed_in": "r²SCAN", "starting_structure": "a calculated one from the Materials Project"}, "values": {"infrared_active_lines": 2, "strongest_line_cm-1": 143, "its_intensity_km_per_mol": 467, "total_intensity_km_per_mol": 671, "highest_polar_longitudinal_frequency_cm-1": 237, "lines": [{"frequency_cm-1": 92, "symmetry": "E2u", "relative_intensity": null, "raman_active": false, "kinetic_energy": "Mn 100%"}, {"frequency_cm-1": 125, "symmetry": "E2g", "relative_intensity": null, "raman_active": true, "kinetic_energy": "Se 100%"}, {"frequency_cm-1": 143, "symmetry": "E1u (⊥ c)", "relative_intensity": 100, "raman_active": false, "kinetic_energy": "Mn 59%, Se 41%", "motion": "stretches Mn–Se"}, {"frequency_cm-1": 157, "symmetry": "A2u (∥ c)", "relative_intensity": 43, "raman_active": false, "kinetic_energy": "Mn 59%, Se 41%", "motion": "stretches Mn–Se"}, {"frequency_cm-1": 179, "symmetry": "B1g", "relative_intensity": null, "raman_active": false, "kinetic_energy": "Se 100%"}, {"frequency_cm-1": 217, "symmetry": "B2u", "relative_intensity": null, "raman_active": false, "kinetic_energy": "Mn 100%"}]}, "ground_state": {"method": "r²SCAN", "program": "dft", "energy_above_hull_meV_per_atom": 14, "magnetic_order": "antiferromagnetic"}, "notes_on_the_results": {"notes": ["By symmetry, the optical modes are E2g, seen in Raman spectra alone; A2u + E1u, seen in infrared spectra alone; and B1g + B2u + E2u, seen in neither.", "The Born charges, as means over directions and each element's atoms, are 2.72 for Mn and −2.72 for Se.", "The remaining notes are on the crystal's structure and ground state.", "The crystal lies 14 meV per atom above another structure of this formula, a measured one (COD 1010117) in space group F-43m.", "Without a U, the gap in r²SCAN of a compound with moments on an open d shell can be several times too narrow."]}, "run_times": {"this_property": ["r²SCAN finite-difference Γ-point phonons with their ground state (4 atoms, 245 k-points, spin-polarised): 16 s on 16 vCPUs (AMD EPYC).", "r²SCAN single point with Berry-phase polarisation, 4 runs (4 atoms, 320 k-points, spin-polarised): 8 to 29 s each on 4 vCPUs (AMD EPYC), summing to 66 s.", "HSE06 single point (4 atoms, 75 k-points, spin-polarised): 27 s on 16 vCPUs (Intel Xeon).", "HSE06 DFPT permittivity and Born charges with their ground state (4 atoms, 75 k-points, 600-point k-mesh for the field's response in a reduced basis, 864-point k-mesh for the sum of the electric susceptibility, 32-point k-mesh for the exact exchange in that response, spin-polarised): 5.8 min on 16 vCPUs (AMD EPYC).", "Together these used 1.8 vCPU-hours."]}}